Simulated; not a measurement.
{"formula": "AgGa0.5In0.5O2", "space_group": "R-3m", "property": "random alloy", "of": {"alloy": "AgGa1-xInxO2", "x": 0.5}, "method": {"name": "r²SCAN on a special quasirandom cell of 120 atoms, at 0 K and without the entropy of mixing; the gap is HSE06's without spin–orbit coupling, self-consistent on one k-point, plus what a dense mesh adds in the end members, and with degenerate band edges averaged", "program": "The DFT code, and icet 4.0 for the arrangement", "known_error": "In our tests on 80 compounds of Cu or Ag, HSE06 missed the measured gap by 0.35 eV on average, and was usually too narrow; in 15 alloys, mostly of tetrahedral semiconductors, its bowing was 0.2 eV off on average."}, "notes": ["The distances are means over each shared site's 6 nearest atoms.", "The formation energy is relative to fcc Ag, tetragonal In, α-Ga and O₂ molecules.", "Our list of phases has no other structure of this formula, so none was compared.", "Coordinates of k are in the reciprocal axes of the conventional cell."], "structure": {"cell": {"a": 3.132, "c": 18.787}, "sites": [["Ag", "3a", 0, 0, 0], [{"Ga": 0.5, "In": 0.5}, "3b", 0, 0, 0.5], ["O", "6c", 0, 0, 0.1113]], "relaxed_in": "r²SCAN", "starting_structure": "one between the relaxed AgGaO2 and AgInO2, both begun in the structure of AgGaO2, which is a calculated one from the Open Quantum Materials Database"}, "values": {"band_gap_eV": 1.76, "band_gap_with_spin_orbit_eV": 1.75, "gap_type": "indirect", "valence_top_at": "zone-boundary point k = (0, 0.5, 1)", "conduction_bottom_at": "Γ", "least_direct_gap_at_the_points_calculated_eV": 2.87, "bowing_at_this_x_eV": 0.27, "end_members_gaps_in_this_structure_eV": {"AgGaO2": 2.02, "AgInO2": 1.62}, "mixing_energy_meV_per_atom": 21.0, "interaction_parameter_eV_per_shared_site": 0.335, "formation_energy_eV_per_atom": -1.312, "density_g_per_cm3": 7.25, "volume_Å3_per_atom": 13.3, "volume_above_vegards_law_percent": -0.2, "mean_nearest_neighbour_distances_Å": {"Ga–O": 2.01, "In–O": 2.16}}, "ground_state": {"method": "r²SCAN", "program": "dft", "energy_above_hull_meV_per_atom": 21}, "notes_on_the_results": {"notes": ["The structure is the supercell's average, in AgGaO2's symmetry, and the atoms lie up to 0.25 Å from its sites. A learned potential took the relaxation's first steps, and DFT finished it."]}, "run_times": {"this_property": ["r²SCAN single point, 12 runs: from 2 s (4 atoms, 256 k-points, light settings) to 6 s (4 atoms, 240 k-points) on 4 vCPUs, summing to 53 s.", "r²SCAN relaxation, 2 runs (4 atoms): 5 s (256 k-points, 6 steps) and 7 s (432 k-points, 5 steps) on 4 vCPUs.", "r²SCAN relaxation (120 atoms, 2×2×2 k-mesh, 4 steps): 96 s on 16 vCPUs (AMD EPYC).", "r²SCAN single point with band energies, 6 runs (4 atoms): from 4 s (30 k-points, bands at 4 k-points) to 9 s (400 k-points, bands at 214 k-points) on 4 vCPUs (AMD EPYC), summing to 35 s.", "r²SCAN single point with band energies (120 atoms, 1 k-point, bands at 16 k-points): 76 s on 16 vCPUs (AMD EPYC).", "The learned potential PET-MAD, first guess at the structure, which DFT may not use (4 atoms): 13 s on 4 vCPUs (AMD EPYC).", "The learned potential PET-MAD, relaxations of the shaken end members, with the choice of their supercell (120 atoms): 59 s on 4 vCPUs (AMD EPYC).", "HSE06 single point with band energies, 4 runs (4 atoms, bands at 4 k-points): from 7 s (30 k-points) to 14 s (432 k-points) on 16 vCPUs (AMD EPYC), summing to 39 s.", "icet and the learned potential PET-MAD, search for a special quasirandom structure, and its relaxation to start DFT from (120 atoms): 49 s on 4 vCPUs (Intel Xeon).", "r²SCAN+SOC single point with band energies, 2 runs (4 atoms, 30 k-points, bands at 4 k-points): 6 s each on 4 vCPUs (AMD EPYC).", "HSE06 single point with unfolded bands (120 atoms, 1 k-point, bands at 4 k-points): 58 min on 16 vCPUs (AMD EPYC).", "Together these used 17 vCPU-hours.", "Its runs, timed or not, include those on its pure end members."]}}